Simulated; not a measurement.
{"formula": "Li3Ce3MnSe8", "space_group": "R-3m", "property": "electric field gradients and quadrupole couplings", "method": {"name": "r²SCAN", "program": "dft", "known_error": "In our tests on 74 crystals, none a known magnet or with a U, 83 quadrupole couplings lay typically 10% from the measured ones, but small ones can be far off, and in four salts with nearly degenerate d orbitals Fe's Mössbauer splittings were mostly 1.6 to 3 times too large."}, "notes": ["The gradients are for atoms at rest. Vzz is the tensor's principal value of largest size. A coupling is the size of eQVzz/h, for the isotope's tabulated quadrupole moment Q (Stone, IAEA, INDC(NDS)-0833, 2021). A site's number counts its element's sites in the structure's order.", "Spin–orbit coupling is left out, which can move the gradients at and beside Ce. In our tests it moved some heavy elements' by next to nothing, and Bi's in Bi₂Se₃ by over half.", "The gradients are those of the magnetic state, whose order, uneven filling of the orbitals or slight distortion can give a site a gradient or an asymmetry that the structure's symmetry forbids. Where it makes a site's atoms differ, the largest is given. An NQR line leaves out the hyperfine field of that order, which would split it.", "The remaining notes are on the crystal's structure and ground state.", "r²SCAN leaves the 4f electron of trivalent Ce at the Fermi level, which can make an insulator a metal. A partly filled 4f shell has several states in r²SCAN, and a calculation can end in one that is up to 0.1 eV per atom above the lowest.", "Without a U, r²SCAN can turn an insulating sulfide or selenide with moments into a metal, as r²SCAN did GaV₄S₈ in our tests, though most such metals had no gap in HSE06 either.", "r²SCAN can give a metal moments that are too large, or that the real one lacks, and can choose the wrong order."], "caution": "Some of these results are doubtful; see the notes after them.", "structure": {"cell": {"a": 8.25, "c": 19.183}, "sites": [["Li", "9d", 0.5, 0, 0.5], ["Ce", "9e", 0.5, 0, 0], ["Mn", "3a", 0, 0, 0], ["Se", "6c", 0, 0, 0.2464], ["Se", "18h", 0.1528, 0.8472, 0.0805]], "relaxed_in": "r²SCAN", "starting_structure": "a calculated one from the Alexandria database"}, "values": {"sites": {"Li": {"Vzz_1e21_V_per_m2": 0.03}, "Ce": {"Vzz_1e21_V_per_m2": null}, "Mn": {"Vzz_1e21_V_per_m2": -0.45, "asymmetry": 0.0, "Vzz_axis": "along c", "isotope": "55Mn", "quadrupole_coupling_size_MHz": 3.61, "highest_NQR_line_MHz": 1.08}, "Se1": {"Vzz_1e21_V_per_m2": 0.9, "asymmetry": 0.0}, "Se2": {"Vzz_1e21_V_per_m2": 12.7, "asymmetry": 0.03}}}, "ground_state": {"method": "r²SCAN", "program": "dft", "energy_above_hull_meV_per_atom": 56, "magnetic_order": "ferromagnetic"}, "notes_on_the_results": {"notes": ["In 10²¹ V/m², Vzz comes out as +4.95 (asymmetry 0.71) at Ce. That isn't given as a value, since the f shell may be partly filled, and this calculation can't be relied on for which of its orbitals are filled.", "By Löwdin's projections, Mn's d orbitals hold 5.32 electrons, and dxy + dx²−y² − (dxz + dyz)/2 − dz² is +0.01, with z along the axis of Vzz. These counts move charge from anions to cations, so they compare only between sites with like neighbours, and to about 0.03 electron. A positive imbalance makes Vzz more positive, but uneven p orbitals, which aren't counted, often outweigh it.", "At Li, Se1 and Se2, a coarser mesh of k-points may change the gradient by up to a quarter, or by 0.04 × 10²¹ V/m² where it is small.", "At Li the asymmetry comes out as 0.35, and 7Li's coupling and highest NQR line as 0.033 and 0.017 MHz. Only Vzz is given as a value, and it shows only that the gradient is near zero, since in a metal so small a one may be mostly the k-mesh's noise.", "The remaining notes are on the crystal's structure and ground state.", "The Mn ions lie on a symmetry axis and, by a rough count from the net moment, may have their d level partly filled. Uniform strains that split it led to no clearly lower state, but no run started from a Jahn–Teller distortion that alternates from ion to ion. So r²SCAN could have missed a gap that needs such a distortion, or an order of the orbitals or charges.", "The ground state's Fermi level lies about 0.4 eV below a gap of about 0.3 eV, with 2 holes between them for every 15 atoms."]}, "run_times": {"this_property": ["r²SCAN single point with electric field gradients, 2 runs (15 atoms, spin-polarised): 4.8 min (7×7×7 k-mesh) and 12 min (8×8×8 k-mesh) on 16 vCPUs (Intel Xeon).", "r²SCAN single point (15 atoms, 7×7×7 k-mesh, spin-polarised): 6.8 min on 16 vCPUs (Intel Xeon).", "Together these used 6.2 vCPU-hours."]}}